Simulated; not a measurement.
{"formula": "NiBi3", "space_group": "Pnma", "property": "Bader charges", "method": {"name": "r²SCAN+rVV10, with Bader's analysis of the density", "program": "our DFT code", "known_error": "In our tests on over 100 crystals, our DFT code's and VASP's mean charges of an element differed by 0.01 e in the median, and by about 0.3 e at most, in perchlorates, where our DFT code's match a calculation with all the electrons."}, "notes": ["Sites are numbered by element in the order of the structure's list, and are given only where an element's atoms differ by 0.05 e or more.", "A Bader charge is not an oxidation state: in a salt it's usually smaller, and in an alloy it also counts how the atoms share the space.", "Our own script averages the atoms' charges, and gives any maximum of the density on a bond between two like atoms of a non-metal or metalloid to those atoms.", "Electrons between the atoms, as in an electride, count as an atom's unless the density has a maximum there.", "The values leave out spin–orbit coupling."], "values": {"mean_charges_e": {"Ni": -0.3, "Bi": 0.1}, "charges_of_unlike_sites_e": {"Bi1": 0.18, "Bi2": -0.01, "Bi3": 0.13}, "mean_basin_volumes_Å3": {"Ni": 13.3, "Bi": 30.4}}, "structure": {"cell": {"a": 8.84, "b": 4.139, "c": 11.42}, "sites": [["Ni", "4c", 0.0901, 0.25, 0.0176], ["Bi", "4c", 0.3061, 0.25, 0.3873], ["Bi", "4c", 0.3828, 0.25, 0.083], ["Bi", "4c", 0.4044, 0.25, 0.6736]], "relaxed_in": "r²SCAN+rVV10", "starting_structure": "a calculated one from the Materials Project"}, "ground_state": {"method": "r²SCAN+rVV10", "program": "our DFT code", "energy_above_hull_meV_per_atom": 13, "magnetic_order": "none"}, "run_times": {"this_property": ["Our DFT code, r²SCAN+rVV10 single point with Bader charges (16 atoms, 216 k-points): 33 s on 16 vCPUs (Intel Xeon)."]}}